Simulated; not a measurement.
{"formula": "Fe2P2O7", "space_group": "P2_1/c", "property": "electric field gradients and quadrupole couplings", "method": {"name": "r²SCAN+U (U = 2.5 eV on Fe)", "program": "dft", "known_error": "In our tests on 74 crystals, none a known magnet or with a U, 83 quadrupole couplings lay typically 10% from the measured ones, but small ones can be far off, and in four salts with nearly degenerate d orbitals Fe's Mössbauer splittings were mostly 1.6 to 3 times too large."}, "notes": ["The gradients are for atoms at rest. Vzz is the tensor's principal value of largest size. A coupling is the size of eQVzz/h, for the isotope's tabulated quadrupole moment Q (Stone, IAEA, INDC(NDS)-0833, 2021). A site's number counts its element's sites in the structure's order.", "The gradients are those of the magnetic state, whose order, uneven filling of the orbitals or slight distortion can give a site a gradient or an asymmetry that the structure's symmetry forbids. Where it makes a site's atoms differ, the largest is given. An NQR line leaves out the hyperfine field of that order, which would split it.", "The remaining notes are on the crystal's structure and ground state.", "In our tests on oxides, the gap in r²SCAN with a U missed measured ones by 0.5 eV on average, and was about as often too wide as too narrow.", "r²SCAN+U can choose the wrong magnetic order, or give one to a crystal that really has none."], "caution": "The crystal's structure or ground state is in some doubt; see the notes after the results.", "structure": {"cell": {"a": 4.509, "b": 9.991, "c": 5.459, "beta": 97.06}, "sites": [["Fe", "4e", 0.3853, 0.1568, 0.5992], ["P", "4e", 0.1444, 0.6104, 0.3452], ["O", "2a", 0, 0, 0], ["O", "4e", 0.1114, 0.2004, 0.2603], ["O", "4e", 0.288, 0.5381, 0.1432], ["O", "4e", 0.3793, 0.6812, 0.524]], "relaxed_in": "r²SCAN+U (U = 2.5 eV on Fe)", "starting_structure": "a measured one from the Crystallography Open Database"}, "values": {"sites": {"Fe": {"Vzz_1e21_V_per_m2": 16.0, "asymmetry": 0.3}, "P": {"Vzz_1e21_V_per_m2": 6.38, "asymmetry": 0.15}, "O1": {"Vzz_1e21_V_per_m2": 15.8, "asymmetry": 0.06, "Vzz_axis": "towards a neighbouring P", "isotope": "17O", "quadrupole_coupling_size_MHz": 9.76, "highest_NQR_line_MHz": 2.93}, "O2": {"Vzz_1e21_V_per_m2": 9.44, "asymmetry": 0.49, "Vzz_axis": "towards a neighbouring P", "isotope": "17O", "quadrupole_coupling_size_MHz": 5.84, "highest_NQR_line_MHz": 1.68}, "O3": {"Vzz_1e21_V_per_m2": 9.33, "asymmetry": 0.55, "Vzz_axis": "towards a neighbouring P", "isotope": "17O", "quadrupole_coupling_size_MHz": 5.78, "highest_NQR_line_MHz": 1.65}, "O4": {"Vzz_1e21_V_per_m2": 9.29, "asymmetry": 0.66, "Vzz_axis": "towards a neighbouring P", "isotope": "17O", "quadrupole_coupling_size_MHz": 5.75, "highest_NQR_line_MHz": 1.61}}}, "ground_state": {"method": "r²SCAN+U", "program": "dft", "energy_above_hull_meV_per_atom": 0, "magnetic_order": "antiferromagnetic"}, "notes_on_the_results": {"notes": ["By Löwdin's projections, O1's p orbital along the axis of Vzz holds 1.49 electrons, and the two across it 1.85 each on average; O2's p orbital along the axis of Vzz holds 1.58 electrons, and the two across it 1.80 each on average; O3's p orbital along the axis of Vzz holds 1.58 electrons, and the two across it 1.80 each on average. These counts move charge from anions to cations, so they compare only between sites with like neighbours, and to about 0.03 electron. In our tests such counts followed large changes of a gradient, but not always those of about 10%.", "The remaining notes are on the crystal's structure and ground state.", "Its volume ends 7% larger than in the measured structure from which it began, which is beyond the usual error.", "The electrons with a U may settle in several states, and this is the lowest that a search found in this cell."]}, "run_times": {"this_property": ["r²SCAN+U single point with electric field gradients (22 atoms, 168 k-points, spin-polarised): 50 s on 16 vCPUs (AMD EPYC).", "r²SCAN+U single point (22 atoms, 168 k-points, spin-polarised): 73 s on 16 vCPUs (AMD EPYC).", "Together these used 33 vCPU-minutes."]}}